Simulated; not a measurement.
{"formula": "SiC", "crystal": "4H-SiC", "space_group": "P6_3mc", "property": "how much a point defect lowers the lattice thermal conductivity", "of": {"defect": "Li on Si's site", "site": "2a (0, 0, 0)", "charge": -3, "unpaired_electrons": 0, "guest's_distance_from_that_site_in_r²SCAN_Å": 0.01, "masses_amu": {"Li": 6.9, "Si": 28.1}, "1e20_per_cm3_as_percent_of_the_atoms": 0.1}, "series": ["Defects on Si's site in 4H-SiC, at a charge of −3, as scatterers of heat", "Li on Si's site in 4H-SiC, at each charge, as a scatterer of heat", "Li on Si's site in different crystals, at a charge of −3, as a scatterer of heat"], "method": {"programs": "VASP 6.6.1 for the forces, phono3py 4.13 for three-phonon scattering and the Boltzmann equation, FourPhonon 1.3 for four-phonon scattering, and our own scripts for the sum over the three lowest branches, isotope scattering (by Tamura's formula), relaxations, force constants and T-matrix", "steps": ["The defect's spin and starting structure were taken from a separate search of ours in VASP, among several structures. By that search's energies in r²SCAN, set against HSE06's band edges, this is its stable charge for Fermi levels from 2.2 to 3.14 eV above the valence-band top, in a gap of 3.14 eV.", "It was relaxed in r²SCAN in supercells of 72 and 256 sites, and from r²SCAN's structure in HSE06 and in PBEsol in 72, each at that method's own lattice constants, in a uniform background charge. Since one k-point can distort a defect in the small supercell, r²SCAN relaxed it there with 3 symmetric ones, and the force that one alone then leaves was taken out of the other two methods' relaxations. Its distances and stretching constants are given for the large supercell in r²SCAN, and for the small one in the other two.", "In each of those, force constants were calculated for the guest and its first neighbours, and for any far-moved or spin-bearing atoms and their neighbours, by moves of ±0.02 Å, with symmetry used for equivalent atoms. In r²SCAN's small supercell that was done for the nearest 18 atoms, out to about the second neighbours, and every method takes the outer ones' part from there. HSE06 and PBEsol take the change from the small supercell to the large one from r²SCAN. Further out, to about 8 Å, the change in the force constants comes from the defect's strain and the pure crystal's third-order constants.", "Each phonon's rate of scattering is the T-matrix's, which holds to all orders for one defect in an endless crystal (after Mingo and others, 2010). It's averaged over the defect's orientations, multiplied by the concentration, and added to the phonon's other rates. A rate that is given for a frequency is a weighted mean over the phonons within about 12% of it, each scaled to it as the fourth power (or within about 20% and as the square, for the pure crystal's). So near a sharp resonance it can be far from the rate at that very frequency. Mass and bonds interfere, so their separate parts don't add up to the whole. A resonance here is a frequency at which one scattering channel's phase shift rises through an odd multiple of π/2, where that channel scatters as strongly as it can. It may be sharp or very broad, and is counted only if the shift goes on by at least 0.1π before it falls back. The shifts are found with the crystal's spectrum smoothed over about 0.2% of its highest frequency, so a resonance that needs a sharper feature of that spectrum, such as a flat band's edge, isn't counted. In 200 tests on coarser grids of frequencies and wavevectors, 96% gave the same result within 3%. In the others the lowest resonance moved by up to 60%, or was found on only one grid.", "The pure crystal was relaxed in each method, at 0 K and with no thermal expansion. HSE06's was relaxed in r²SCAN with the hybrid's change in the forces and stress added, as found in a supercell of 72 atoms.", "Its harmonic force constants come from moving each atom by ±0.02 Å, in r²SCAN in a supercell of 256 atoms. HSE06's and PBEsol's are those, plus the method's own difference from r²SCAN in 72 atoms. Each supercell has one k-point, away from Γ, and a cutoff of 420 eV. The dipoles' long-range part has VASP's Born charges in PBEsol, and the electronic permittivity in r²SCAN from our DFT code. It's multiplied by 1.02 in HSE06 and 0.92 in PBEsol, as fitted to their distant force constants.", "Its third- and fourth-order constants were fitted to the forces in small, randomly shaken supercells, in r²SCAN and in PBEsol. HSE06 has no fit of its own. It takes r²SCAN's, with the third order multiplied by 1.03, the ratio of the two methods' cubic forces in one shaken supercell.", "The conductivity is the lattice's alone, with three-phonon, four-phonon and natural isotope scattering, and is a mean over directions unless one is named. Relaxation times were summed over a mesh of 3,703 wavevectors, except in the three lowest branches, which our own script summed over 6,000 distinct ones that crowd towards Γ. There the three- and four-phonon rates are interpolated, with the three-phonon ones near Γ calculated on meshes two and four times as fine. For longer waves than were calculated, both are taken to fall as the square of the frequency. What the full solution of the Boltzmann equation adds to the relaxation times' result was taken from a mesh of 1,125 wavevectors, and the tunnelling between branches was added."], "known_error": "This method missed our pass mark against measurements at 300 K. For 11 impurities that give few free carriers, r²SCAN's added thermal resistivity is typically off by a factor of 1.6, either way, where the mark was 1.5. The worst three are off by 2.5 to 3, and the conductivity itself typically by 22%. Of 21 pairs of their samples that differ clearly, 15 are in the right order. A twelfth impurity gave no result. It's much worse for dopants that give free carriers. For five in Si, 3C-SiC and GaN, the measured added resistivity is typically four times r²SCAN's, and can be far more, probably because the carriers' own scattering is left out. So these values aren't those of a crystal with that many free carriers. The change in the force constants is cut off beyond the nearest atoms, in every method alike. Against r²SCAN's own forces for a frozen sound wave, on ten dopants, that put the bonds' part of the scattering off by about 10% in the middle of the acoustic band, and by a typical factor of 1.5 (2.7 at worst) at the lowest frequencies tested, either way. Against published calculations of 12 defects, r²SCAN's added resistivity is within 40% for nine. For three shallow dopants it's about two to four times smaller than theirs, which we haven't explained."}, "results": {"r²SCAN": {"mean_conductivity_at_300_K_without_free_carriers_W_per_m_K": {"pure": 412, "1e17 per cm³": 412, "1e18 per cm³": 409, "1e19 per cm³": 383, "1e20 per cm³": 265, "1e21 per cm³": 108}, "defects_per_cm3_that_lower_it_by": {"a tenth": 1.5e+19, "half": 2.2e+20}, "with_1e20_defects_per_cm3": {"fall_at_300_K_percent": 36, "added_thermal_resistivity_at_300_K_m_K_per_kW": 1.4, "conductivity_at_300_K_with_part_of_the_scattering_W_per_m_K": {"the change of mass alone": 345, "the change of the bonds alone": 227}, "other_conductivities_W_per_m_K": {"across c, at 300 K": {"pure": 438, "with_defects": 275}, "along c, at 300 K": {"pure": 360, "with_defects": 244}, "at 200 K": {"pure": 898, "with_defects": 472}, "at 400 K": {"pure": 260, "with_defects": 185}, "at 600 K": {"pure": 150, "with_defects": 118}, "with boundaries that limit free paths to 20 nm, at 300 K": {"pure": 32.1, "with_defects": 27.0}, "with boundaries that limit free paths to 100 nm, at 300 K": {"pure": 93.8, "with_defects": 64.4}, "with boundaries that limit free paths to 1000 nm, at 300 K": {"pure": 233, "with_defects": 139}}, "below_which_half_of_the_heat_is_carried_by_relaxation_times_at_300_K": {"frequency_THz": {"pure": 5.1}, "free_path_nm": {"pure": 700}}, "mean_scattering_rates_of_phonons_at_300_K_per_ns": {"2 THz": {"by_the_defects": 0.18, "by_their_mass_alone": 0.039, "by_their_bonds_alone": 0.14, "in_the_pure_crystal": 1.9}, "3 THz": {"by_the_defects": 0.85, "by_their_mass_alone": 0.19, "by_their_bonds_alone": 0.75, "in_the_pure_crystal": 6.6}, "4 THz": {"by_the_defects": 2.6, "by_their_mass_alone": 0.58, "by_their_bonds_alone": 2.8, "in_the_pure_crystal": 6.6}, "6 THz": {"by_the_defects": 13, "by_their_mass_alone": 2.7, "by_their_bonds_alone": 110, "in_the_pure_crystal": 22}, "8 THz": {"by_the_defects": 58, "by_their_mass_alone": 10, "by_their_bonds_alone": 110, "in_the_pure_crystal": 30}, "12 THz": {"by_the_defects": 69, "by_their_mass_alone": 64, "by_their_bonds_alone": 120, "in_the_pure_crystal": 100}}}, "lowest_resonance": "none up to 13 THz, below which over 90% of the pure crystal's heat is carried", "the_guest's_neighbours": [{"to": "3 C", "distance_Å": 2.04, "stretching_constant_eV_per_Å2": 3.2}, {"to": "1 C", "distance_Å": 2.07, "stretching_constant_eV_per_Å2": 2.8}], "Si's_neighbours_in_the_pure_crystal": [{"to": "4 C", "distance_Å": 1.88, "stretching_constant_eV_per_Å2": 10.2}], "principal_stiffnesses_against_moving_that_atom_alone_eV_per_Å2": {"Li": [6.6, 7.4, 7.4], "Si in the pure crystal": [25.7, 26.7, 26.7]}}, "HSE06": {"mean_conductivity_at_300_K_without_free_carriers_W_per_m_K": {"pure": 454, "1e17 per cm³": 453, "1e18 per cm³": 450, "1e19 per cm³": 418, "1e20 per cm³": 280, "1e21 per cm³": 111}, "defects_per_cm3_that_lower_it_by": {"a tenth": 1.3e+19, "half": 1.9e+20}, "with_1e20_defects_per_cm3": {"fall_at_300_K_percent": 38, "added_thermal_resistivity_at_300_K_m_K_per_kW": 1.4, "conductivity_at_300_K_with_part_of_the_scattering_W_per_m_K": {"the change of mass alone": 374, "the change of the bonds alone": 240}, "other_conductivities_W_per_m_K": {"across c, at 300 K": {"pure": 482, "with_defects": 291}, "along c, at 300 K": {"pure": 396, "with_defects": 259}, "at 200 K": {"pure": 973, "with_defects": 487}, "at 400 K": {"pure": 287, "with_defects": 198}, "at 600 K": {"pure": 165, "with_defects": 128}, "with boundaries that limit free paths to 20 nm, at 300 K": {"pure": 33.0, "with_defects": 27.6}, "with boundaries that limit free paths to 100 nm, at 300 K": {"pure": 98.2, "with_defects": 66.2}, "with boundaries that limit free paths to 1000 nm, at 300 K": {"pure": 251, "with_defects": 144}}, "below_which_half_of_the_heat_is_carried_by_relaxation_times_at_300_K": {"frequency_THz": {"pure": 5.1}, "free_path_nm": {"pure": 820}}, "mean_scattering_rates_of_phonons_at_300_K_per_ns": {"2 THz": {"by_the_defects": 0.18, "by_their_mass_alone": 0.039, "by_their_bonds_alone": 0.15, "in_the_pure_crystal": 1.8}, "3 THz": {"by_the_defects": 0.89, "by_their_mass_alone": 0.19, "by_their_bonds_alone": 0.8, "in_the_pure_crystal": 6.0}, "4 THz": {"by_the_defects": 2.7, "by_their_mass_alone": 0.58, "by_their_bonds_alone": 2.9, "in_the_pure_crystal": 5.9}, "6 THz": {"by_the_defects": 14, "by_their_mass_alone": 2.7, "by_their_bonds_alone": 120, "in_the_pure_crystal": 20}, "8 THz": {"by_the_defects": 62, "by_their_mass_alone": 10, "by_their_bonds_alone": 110, "in_the_pure_crystal": 30}, "12 THz": {"by_the_defects": 69, "by_their_mass_alone": 64, "by_their_bonds_alone": 130, "in_the_pure_crystal": 91}}}, "lowest_resonance": "none up to 13 THz, below which over 90% of the pure crystal's heat is carried", "the_guest's_neighbours": [{"to": "3 C", "distance_Å": 2.02, "stretching_constant_eV_per_Å2": 3.4}, {"to": "1 C", "distance_Å": 2.05, "stretching_constant_eV_per_Å2": 3.0}], "Si's_neighbours_in_the_pure_crystal": [{"to": "4 C", "distance_Å": 1.88, "stretching_constant_eV_per_Å2": 10.7}], "principal_stiffnesses_against_moving_that_atom_alone_eV_per_Å2": {"Li": [6.6, 7.5, 7.5], "Si in the pure crystal": [26.3, 27.4, 27.4]}}, "PBEsol": {"mean_conductivity_at_300_K_without_free_carriers_W_per_m_K": {"pure": 415, "1e17 per cm³": 414, "1e18 per cm³": 411, "1e19 per cm³": 383, "1e20 per cm³": 256, "1e21 per cm³": 100}, "defects_per_cm3_that_lower_it_by": {"a tenth": 1.4e+19, "half": 1.9e+20}, "with_1e20_defects_per_cm3": {"fall_at_300_K_percent": 38, "added_thermal_resistivity_at_300_K_m_K_per_kW": 1.5, "conductivity_at_300_K_with_part_of_the_scattering_W_per_m_K": {"the change of mass alone": 344, "the change of the bonds alone": 219}, "other_conductivities_W_per_m_K": {"across c, at 300 K": {"pure": 440, "with_defects": 266}, "along c, at 300 K": {"pure": 363, "with_defects": 237}, "at 200 K": {"pure": 888, "with_defects": 441}, "at 400 K": {"pure": 262, "with_defects": 181}, "at 600 K": {"pure": 151, "with_defects": 117}, "with boundaries that limit free paths to 20 nm, at 300 K": {"pure": 31.6, "with_defects": 26.3}, "with boundaries that limit free paths to 100 nm, at 300 K": {"pure": 92.0, "with_defects": 61.9}, "with boundaries that limit free paths to 1000 nm, at 300 K": {"pure": 230, "with_defects": 134}}, "below_which_half_of_the_heat_is_carried_by_relaxation_times_at_300_K": {"frequency_THz": {"pure": 4.9}, "free_path_nm": {"pure": 850}}, "mean_scattering_rates_of_phonons_at_300_K_per_ns": {"2 THz": {"by_the_defects": 0.22, "by_their_mass_alone": 0.044, "by_their_bonds_alone": 0.19, "in_the_pure_crystal": 2.2}, "3 THz": {"by_the_defects": 1.1, "by_their_mass_alone": 0.22, "by_their_bonds_alone": 0.98, "in_the_pure_crystal": 6.0}, "4 THz": {"by_the_defects": 3.2, "by_their_mass_alone": 0.67, "by_their_bonds_alone": 3.8, "in_the_pure_crystal": 5.8}, "6 THz": {"by_the_defects": 18, "by_their_mass_alone": 3.1, "by_their_bonds_alone": 180, "in_the_pure_crystal": 23}, "8 THz": {"by_the_defects": 79, "by_their_mass_alone": 13, "by_their_bonds_alone": 110, "in_the_pure_crystal": 35}, "12 THz": {"by_the_defects": 64, "by_their_mass_alone": 74, "by_their_bonds_alone": 130, "in_the_pure_crystal": 100}}}, "lowest_resonance": "none up to 12 THz, below which over 90% of the pure crystal's heat is carried", "the_guest's_neighbours": [{"to": "3 C", "distance_Å": 2.02, "stretching_constant_eV_per_Å2": 3.4}, {"to": "1 C", "distance_Å": 2.05, "stretching_constant_eV_per_Å2": 3.0}], "Si's_neighbours_in_the_pure_crystal": [{"to": "4 C", "distance_Å": 1.89, "stretching_constant_eV_per_Å2": 10.3}], "principal_stiffnesses_against_moving_that_atom_alone_eV_per_Å2": {"Li": [6.3, 7.2, 7.2], "Si in the pure crystal": [24.6, 25.6, 25.6]}}}, "agreement": "At 300 K, 1e20 of these defects per cm³ lower the mean conductivity by 36% in r²SCAN, 38% in HSE06 and 38% in PBEsol. So the methods agree closely on the added resistivity, whose largest value is 1.11 times the smallest. Beside that of the Si that it replaces, the guest's mean stiffness is 73% lower in r²SCAN, 73% lower in HSE06 and 73% lower in PBEsol. In every method the change of the bonds alone scatters more than that of mass. None of them has a resonance in the range that was searched.", "structure": {"host": {"cell_in_Å": {"r²SCAN": {"a": 3.076, "c": 10.071}, "HSE06": {"a": 3.069, "c": 10.048}, "PBEsol": {"a": 3.079, "c": 10.08}}, "sites_in_r²SCAN": [["Si", "2a", 0.0, 0.0, 0.0], ["Si", "2b", 0.3333, 0.6667, 0.25], ["C", "2a", 0.0, 0.0, 0.1874], ["C", "2b", 0.3333, 0.6667, 0.4381]], "starting_structure": "a calculated one from the Alexandria database"}, "the_guest's_place_in_r²SCAN_as_fractions_of_the_cell": [0.0, 0.0, 0.999], "nearby_atoms_in_r²SCAN_in_Å_from_the_guest_with_x_along_a_and_y_in_the_plane_of_a_and_b": [["Li", 0.0, 0.0, 0.0], ["C", 1.67, 0.96, -0.67], ["C", -1.68, 0.96, -0.67], ["C", 0.0, -1.93, -0.67], ["C", 0.0, 0.0, 2.07], ["Si", 1.54, 0.89, -2.46], ["Si", -1.54, 0.89, -2.46], ["Si", 0.0, -1.78, -2.46], ["Si", -1.54, 2.62, -0.01], ["Si", 1.5, -2.64, -0.01], ["Si", 3.04, 0.02, -0.01], ["Si", 1.54, 2.62, -0.01], ["Si", -3.04, 0.02, -0.01], ["Si", -1.5, -2.65, -0.01], ["Si", 0.0, 1.74, 2.52], ["Si", 1.51, -0.87, 2.52], ["Si", -1.5, -0.87, 2.52], ["C", 0.0, 0.0, -3.13]]}, "notes": {"on all the methods": ["These values are for this defect alone, spread at random, with no clusters or precipitates. The higher concentrations may be far more than the crystal can dissolve.", "A charged defect comes with free carriers or with other defects that balance its charge, and their own scattering is left out, as is any heat that carriers conduct. For a shallow dopant, the free carriers can scatter more than the dopant does.", "The charge's pull on the ions is included only within the supercell. In 16 tests in r²SCAN, carrying it on to 11 Å by Coulomb's law typically raised the added resistivity by about 10% (from −4 to +21%), so it's probably a little low here, unless other charges screen that pull. The rates at the lowest frequencies typically rose by half, and at most nearly threefold, while some others fell. In 56 more tests it moved the lowest resonance by over 10% in about a tenth, and at most by a factor of two.", "Spin–orbit coupling is left out.", "In r²SCAN, the added resistivity at 1e20 per cm³ changes by 2.1% without the finest mesh of wavevectors, by relaxation times, and by 3.7% if the second neighbours' own force constants come from the strain alone.", "The pure crystal's own force constants and scattering rates were calculated once beforehand, in 392 core-hours, which the runs below leave out.", "VASP prints its BRMIX warning once in a charged cell's first, rough run, since that starts from neutral atoms' density. That one is harmless."]}, "run_times": ["r²SCAN relaxation in VASP, 2 runs (72 to 256 atoms): 433 to 1,550 s each on 32 vCPUs (AMD EPYC, Intel Xeon).", "r²SCAN relaxation in VASP (72 atoms): 58 s on 16 vCPUs (AMD EPYC).", "r²SCAN force constants in VASP (72 atoms): 1,274 s on 16 vCPUs (AMD EPYC).", "the change in the force constants, and the supercell's stability, 4 runs: 2 s each on 4 vCPUs (AMD EPYC, Intel Xeon).", "r²SCAN force constants in VASP, 3 runs (256 atoms): 2,129 to 2,717 s each on 32 vCPUs (AMD EPYC).", "the T-matrix, and the Boltzmann equation in phono3py, 3 runs: 372 to 408 s each on 16 vCPUs (AMD EPYC, Intel Xeon).", "the scattering's phase shifts, for any resonances, 3 runs: 90 to 107 s each on 16 vCPUs (AMD EPYC).", "HSE06 relaxation in VASP (72 atoms): 233 s on 16 vCPUs (Intel Xeon).", "HSE06 force constants in VASP (72 atoms): 1,361 s on 16 vCPUs (AMD EPYC).", "PBEsol relaxation in VASP (72 atoms): 77 s on 16 vCPUs (AMD EPYC).", "PBEsol force constants in VASP (72 atoms): 318 s on 16 vCPUs (AMD EPYC)."]}